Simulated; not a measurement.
{"formula": "Gd3GaO6", "space_group": "Cmc2_1", "property": "surface energy and band edges", "of": {"face": "(1 1 1)", "terminations": ["Gd, with O at 0.15 Å and O at 0.44 Å beneath it as cut", "GaO, with O at 0.30 Å beneath it as cut"]}, "method": {"name": "r²SCAN on a slab", "program": "dft"}, "notes": ["The cut breaks 12.5 Gd–O (2.23 to 2.56 Å) and 3.1 Ga–O (1.84 Å) bonds per nm², for the two new faces together.", "The slab's two sides differ, so its energy and stress are their means, and any pair of numbers is in the order of the terminations.", "The slab is bare and stoichiometric. A learned potential (PET-OMat, with Tb for Gd) chose its cut.", "The remaining notes are on the crystal's structure and ground state.", "The gap in r²SCAN is typically 20 to 30% too narrow, by our tests.", "r²SCAN can choose the wrong magnetic order, or give one to a crystal that really has none."], "caution": "Some of these results are doubtful; see the notes after them.", "values": {"mean_surface_energy_J_per_m2": null, "ionisation_energy_eV": null, "electron_affinity_eV": null}, "structure": {"cell": {"a": 8.984, "b": 11.264, "c": 5.477}, "sites": [["Gd", "4a", 0, 0.1032, 0], ["Gd", "8b", 0.193, 0.3944, 0.0452], ["Ga", "4a", 0, 0.3074, 0.5777], ["O", "4a", 0, 0.2846, 0.2456], ["O", "4a", 0, 0.4594, 0.7142], ["O", "8b", 0.1563, 0.2375, 0.7508], ["O", "8b", 0.16, 0.0152, 0.2741]], "relaxed_in": "r²SCAN", "starting_structure": "a measured one from the Crystallography Open Database", "slab": {"atoms": 100, "thickness_A": 21.6, "surface_cell": {"a": 7.2, "b": 9.05, "gamma": 79.8}}}, "ground_state": {"method": "r²SCAN", "program": "dft", "energy_above_hull_meV_per_atom": 0, "magnetic_order": "antiferromagnetic", "kind_of_order_is_decided_in_this_method": false}, "notes_on_the_results": {"notes": ["As cut, the slab has an electric field inside, from a polar cut or from charge that passes between its sides, and it wasn't relaxed. Another termination of this face needn't have one. Such a field tilts a slab's levels, and makes its energy depend on its thickness. So its figures are unreliable, and none is given as a value.", "The remaining notes are on the crystal's structure and ground state.", "The magnetic order is undecided, since the lowest states are too close to rank with confidence."], "on_the_method": {"known_error": "None applies, since it gives no value."}}, "run_times": {"this_property": ["The learned potential PET-OMat, first guess at the structure, which DFT may not use (20 atoms): 13 s on 4 vCPUs (AMD EPYC).", "The learned potential PET-OMat, screening and relaxations of candidate slabs, 5 runs: from 56 s (at most 96 atoms, 1 face) to 5.7 min (at most 96 atoms, 12 faces) on 16 vCPUs, summing to 13 min.", "r²SCAN relaxation in a fixed cell, 6 runs (spin-polarised, cell with vacuum): from 3.5 min (40 atoms, 6 k-points, 7 steps) to 2.2 h (120 atoms, 4 k-points, 7 steps) on 16 vCPUs (AMD EPYC), summing to 3.3 h.", "r²SCAN single point, 18 runs (spin-polarised): from 34 s (20 atoms, 60 k-points) to 84 min (120 atoms, 6 k-points, cell with vacuum) on 16 vCPUs, summing to 3.4 h.", "r²SCAN single point (120 atoms, 40 k-points, spin-polarised, cell with vacuum): 5.5 h on 32 vCPUs (Intel Xeon).", "r²SCAN single point with band energies, 3 runs (spin-polarised, cell with vacuum): from 13 min (60 atoms, 12 k-points, bands at 22 k-points) to 84 min (120 atoms, 6 k-points, bands at 17 k-points) on 16 vCPUs (AMD EPYC), summing to 2.1 h.", "r²SCAN single point with band energies (20 atoms, 36 k-points, bands at 1 k-point, spin-polarised): 80 s on 4 vCPUs (AMD EPYC).", "HSE06 single point with band energies (20 atoms, 36 k-points, bands at 2 k-points, spin-polarised): 5.6 min on 16 vCPUs (AMD EPYC).", "HSE06 single point, 2 runs (40 atoms, 6 k-points, spin-polarised, cell with vacuum): 34 to 38 min each on 16 vCPUs.", "HSE06 single point (80 atoms, 4 k-points, spin-polarised, cell with vacuum): 3.1 h on 32 vCPUs (Intel Xeon).", "r²SCAN single point, with its SCF unconverged (120 atoms, 6 k-points, spin-polarised, cell with vacuum): 4.0 h on 16 vCPUs (AMD EPYC).", "r²SCAN single point, out of memory (120 atoms, 6 k-points, spin-polarised, cell with vacuum): 2 s on 32 vCPUs (AMD EPYC).", "Together these used 503 vCPU-hours.", "These runs were for 6 cuts of its faces together."]}}